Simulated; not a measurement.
{"formula": "Ag2TeS3", "space_group": "Cc", "property": "point defect", "of": {"defect": "Sb on Te's site"}, "method": {"name": "DD-RSH-CAM supercell at one k-point, with the atoms held where r²SCAN left them after a search in PBEsol, and corrected for its size", "program": "VASP 6.6.1, with our DFT code for the band gap and the permittivities, and pydefect 0.10.1 for the correction", "known_error": "Seventeen donors' levels were 0.19 eV from measured ones on average, but the six deeper than 0.1 eV were 0.4 off and the worst 1.7."}, "notes": ["Charges from +3 to −1 were calculated, in a supercell of 48 atoms whose images lie 11.4 Å apart. There, at one mean-value k-point, away from Γ, VASP relaxed 15 defect structures with PBEsol, and then, with r²SCAN, the best at each charge that the defect held. A relaxation stops, often at its first step in the second functional, once it is predicted to gain under 4 meV more in the first or 8 meV in the second, and that gain is counted. One that runs out of steps may have up to 50 meV left. The size correction (after Kumagai and Oba) uses a static permittivity of 10.0 to 14.6 by axis.", "VASP then ran DD-RSH-CAM on four of the defect's structures and on the perfect cell, with the atoms held. Those are the states that were stable in r²SCAN or might become so, and the hybrid hasn't tested any other charge. The valence-band top is the perfect cell's highest level, moved by r²SCAN's step from its k-point to the true top, and the gap of 2.6 eV is DD-RSH-CAM's by our DFT code. These values leave out spin–orbit coupling, which narrows the ground state's gap by 0.04 eV. DD-RSH-CAM's share of exact exchange falls from 100% at short range to 13% at long range, which is the inverse of the crystal's electronic permittivity, and is half way between at 0.4 Å.", "Only the nearest neighbours are listed, so longer bonds may be left out.", "The remaining notes are on the crystal's structure and ground state.", "r²SCAN puts Cu's and Ag's filled d levels too high, so such a compound's gap is typically 0.6 to 1.1 eV too narrow, and can close."], "caution": "Some of these results are doubtful; see the notes after them.", "structure": {"cell": {"a": 6.832, "b": 11.562, "c": 7.987, "beta": 115.79}, "sites": [["Ag", "4a", 0, 0.0499, 0], ["Ag", "4a", 0.004, 0.2808, 0.455], ["Te", "4a", 0.0149, 0.3954, 0.9857], ["S", "4a", 0.2308, 0.2287, 0.1007], ["S", "4a", 0.2598, 0.4601, 0.6801], ["S", "4a", 0.281, 0.128, 0.6375]], "relaxed_in": "r²SCAN", "starting_structure": "a measured one from the Crystallography Open Database"}, "values": {"host_band_gap_eV": 2.58, "stable_charges": [1, -1], "transition_levels": [{"charges": "+1/-1", "above_valence_band_eV": 0.64, "below_conduction_band_eV": 1.94}]}, "ground_state": {"method": "r²SCAN", "program": "our DFT code", "energy_above_hull_meV_per_atom": 0, "magnetic_order": "none"}, "notes_on_the_results": {"notes": ["As the Fermi level rises through the gap, the defect's charge goes from +1 to −1. (+1/−1) lies 0.64 eV above the valence-band top and 1.94 eV below the conduction-band bottom. It takes more than one electron at once (negative U), and there the charge 0 lies 0.25 eV higher.", "Counting from the valence-band top, the study from r²SCAN's energies, in HSE06's gap of 2.3 eV, has (+1/−1) at 0.40 eV. That puts (+1/−1) 1.87 eV below HSE06's conduction-band bottom.", "At a charge of −1, it has 3 S at 2.43 to 2.48 Å, where Te had 3 S at 2.36 to 2.40 Å. At a charge of +1, it has 4 S at 2.41 to 2.93 Å, where Te had 3 S at 2.36 to 2.40 Å, and lies 0.5 Å off the site, and 2 S atoms have moved 0.8 to 1.0 Å off their sites, and two S have formed a bond of 2.12 Å.", "At a charge of 0, DD-RSH-CAM leaves a force of 1.5 eV/Å, net of any in the perfect cell, on an atom of a localised state that misses being stable by 0.25 eV, so that state might gain up to some tenths of an eV by relaxing."]}, "run_times": {"this_property": ["Our DFT code, r²SCAN DFPT permittivity and Born charges with their ground state (12 atoms, 63 k-points, further k-points of its own for the field's response): 45 s on 16 vCPUs (AMD EPYC).", "Our DFT code, RPA@r²SCAN dielectric matrix at one q-point with its ground state (12 atoms, 3 k-points, 1,185 empty bands, 150 eV screening cutoff): 53 s on 16 vCPUs (Intel Xeon).", "Our DFT code, DD-RSH-CAM single point (12 atoms, 36 k-points): 2.3 min on 16 vCPUs (Intel Xeon).", "Our DFT code, DD-RSH-CAM's screened stand-in single point with band energies (12 atoms, 36 k-points, bands at 3 k-points): 2.8 min on 16 vCPUs (Intel Xeon).", "Our DFT code, r²SCAN single point (12 atoms, 36 k-points): 12 s on 4 vCPUs (Intel Xeon).", "Our DFT code, HSE06 single point with band energies (12 atoms, 36 k-points, bands at 3 k-points): 1.9 min on 16 vCPUs (Intel Xeon).", "Our DFT code, r²SCAN single point with band energies (12 atoms, 84 k-points, bands at 4 k-points): 25 s on 4 vCPUs (Intel Xeon).", "Our DFT code, r²SCAN DFPT Γ-point phonons, permittivity and Born charges with their ground state (12 atoms, 63 k-points, further k-points of its own for the field's response): 84 s on 16 vCPUs (AMD EPYC).", "pydefect, finite-size charge corrections, 19 runs: 2 to 3 s each on 4 vCPUs, summing to 51 s.", "Its runs, timed or not, include those on the perfect crystal, and the semilocal search for the defect's structures."]}}